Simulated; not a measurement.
{"formula": "TlCrPuO6", "space_group": "P-31c", "property": "electric field gradients and quadrupole couplings", "method": {"name": "r²SCAN+U (U = 1 eV on Cr and 1 eV on Pu)", "program": "dft", "known_error": "In our tests on 74 crystals, none a known magnet or with a U, 83 quadrupole couplings lay typically 10% from the measured ones, but small ones can be far off, and in four salts with nearly degenerate d orbitals Fe's Mössbauer splittings were mostly 1.6 to 3 times too large."}, "notes": ["The gradients are for atoms at rest. Vzz is the tensor's principal value of largest size. A coupling is the size of eQVzz/h, for the isotope's tabulated quadrupole moment Q (Stone, IAEA, INDC(NDS)-0833, 2021).", "Spin–orbit coupling is left out, which can move the gradients at and beside Tl and Pu. In our tests it moved some heavy elements' by next to nothing, and Bi's in Bi₂Se₃ by over half.", "We haven't compared a gradient at Tl with measurement, so the known error doesn't cover it.", "The gradients are those of the magnetic state, whose order, uneven filling of the orbitals or slight distortion can give a site a gradient or an asymmetry that the structure's symmetry forbids. Where it makes a site's atoms differ, the largest is given. An NQR line leaves out the hyperfine field of that order, which would split it.", "The remaining notes are on the crystal's structure and ground state.", "In our tests on oxides, the gap in r²SCAN with a U missed measured ones by 0.5 eV on average, and was about as often too wide as too narrow.", "r²SCAN+U can choose the wrong magnetic order, or give one to a crystal that really has none."], "caution": "The crystal's structure or ground state is in some doubt; see the notes after the results.", "structure": {"cell": {"a": 5.302, "c": 9.435}, "sites": [["Tl", "2b", 0, 0, 0], ["Cr", "2c", "1/3", "2/3", 0.25], ["Pu", "2d", "2/3", "1/3", 0.25], ["O", "12i", 0.0155, 0.363, 0.1361]], "relaxed_in": "r²SCAN+U (U = 1 eV on Cr and 1 eV on Pu)", "starting_structure": "a calculated one from the Alexandria database"}, "values": {"sites": {"Tl": {"Vzz_1e21_V_per_m2": -1.22, "asymmetry": 0.0}, "Cr": {"Vzz_1e21_V_per_m2": -0.7, "asymmetry": 0.0, "isotope": "53Cr", "quadrupole_coupling_size_MHz": 2.54, "highest_NQR_line_MHz": 1.27}, "Pu": {"Vzz_1e21_V_per_m2": null}, "O": {"Vzz_1e21_V_per_m2": -6.26, "asymmetry": 0.53, "Vzz_axis": "at 83° to its shortest bond (to Cr)", "isotope": "17O", "quadrupole_coupling_size_MHz": 3.88, "highest_NQR_line_MHz": 1.11}}}, "ground_state": {"method": "r²SCAN+U", "program": "dft", "energy_above_hull_meV_per_atom": 176, "magnetic_order": "ferromagnetic", "kind_of_order_is_decided_in_this_method": false}, "notes_on_the_results": {"notes": ["In 10²¹ V/m², Vzz comes out as +40.5 (asymmetry 0.00) at Pu. That isn't given as a value, since the f shell may be partly filled, and this calculation can't be relied on for which of its orbitals are filled.", "By Löwdin's projections, O's p orbital along the axis of Vzz holds 1.69 electrons, and the two across it 1.55 each on average. These counts move charge from anions to cations, so they compare only between sites with like neighbours, and to about 0.03 electron. In our tests an imbalance of under 0.2 electron followed the gradient poorly.", "The remaining notes are on the crystal's structure and ground state.", "The ground state's moments on plutonium are the spins alone, without the orbital moments that spin–orbit coupling brings. The real moments on plutonium, and their order, may be quite different, or they may vanish.", "The magnetic order is undecided, since the lowest states are too close to rank with confidence.", "The gap depends on the order: in r²SCAN+U and on the same k-points, another state, with opposed spins and no net moment, has a gap that is 0.07 eV wider.", "The electrons with a U may settle in several states, and this is the lowest that a search found in this cell."]}, "run_times": {"this_property": ["r²SCAN+U single point with electric field gradients (18 atoms, 192 k-points, spin-polarised): 32 s on 16 vCPUs (Intel Xeon).", "r²SCAN+U single point (18 atoms, 192 k-points, spin-polarised): 31 s on 16 vCPUs (Intel Xeon).", "Together these used 17 vCPU-minutes."]}}